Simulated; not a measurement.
{"formula": "LaRuGa3", "space_group": "Pm-3m", "property": "Bader charges", "method": {"name": "r²SCAN, with Bader's analysis of the density", "program": "our DFT code", "known_error": "In our tests on over 100 crystals, our DFT code's and VASP's mean charges of an element differed by 0.01 e in the median, and by about 0.3 e at most, in perchlorates, where our DFT code's match a calculation with all the electrons."}, "notes": ["Sites are numbered by element in the order of the structure's list, and are given only where an element's atoms differ by 0.05 e or more.", "A Bader charge is not an oxidation state: in a salt it's usually smaller, and in an alloy it also counts how the atoms share the space.", "Our own script averages the atoms' charges, and gives any maximum of the density on a bond between two like atoms of a non-metal or metalloid to those atoms.", "Electrons between the atoms, as in an electride, count as an atom's unless the density has a maximum there."], "caution": "The crystal's structure or ground state is in some doubt; see the notes after the results.", "values": {"mean_charges_e": {"La": 1.4, "Ru": -0.83, "Ga": -0.19}, "charges_of_unlike_sites_e": {"Ga1": -0.56, "Ga2": -0.14}, "mean_basin_volumes_Å3": {"La": 20.6, "Ru": 20.4, "Ga": 18.0}}, "structure": {"cell": {"a": 6.582}, "sites": [["La", "3c", 0, 0.5, 0.5], ["Ru", "3d", 0.5, 0, 0], ["Ga", "1b", 0.5, 0.5, 0.5], ["Ga", "8g", 0.2013, 0.2013, 0.2013]], "relaxed_in": "r²SCAN", "starting_structure": "a calculated one, made by putting other elements into a structure from the Materials Project or the Crystallography Open Database and relaxing it with the learned potential PET-OMat"}, "ground_state": {"method": "r²SCAN", "program": "our DFT code", "energy_above_hull_meV_per_atom": 67, "magnetic_order": "ferromagnetic", "kind_of_order_is_decided_in_this_method": false}, "notes_on_the_results": {"notes": ["The remaining notes are on the crystal's structure and ground state.", "DFT often gives a metal weak moments that the real one lacks, so this one's may not be real."]}, "run_times": {"this_property": ["Our DFT code, r²SCAN single point with Bader charges (15 atoms, 500 k-points, spin-polarised): 39 s on 16 vCPUs (AMD EPYC)."]}}